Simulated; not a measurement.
{"formula": "Sc5Zn2Ga5", "space_group": "Immm", "property": "relaxed structure and formation energy", "method": {"name": "r²SCAN", "program": "dft", "known_error": "On alloys and other crystals with few anions or none in our tests, it missed measured formation enthalpies by 0.05 eV per atom and volumes by 1.5% on average. Its competing phases and elements may have used any of our builds. Put on one zero, their energies agreed within 0.13 meV per atom in nine of ten, but about one magnetic run in fifty ended in another state."}, "notes": ["A learned potential took the relaxation's first steps, and DFT finished it. No distortion of lower symmetry was looked for, except any that an order of spins or orbitals brings, so the crystal may be unstable against one.", "The hull is built from a list of measured and predicted phases of these elements, in the same method. Most of those were relaxed by a learned potential and then loosely by DFT, which in a few left the potential's cell as it was.", "In our tests the cohesive energies of 22 transition metals missed by 0.4 eV per atom on average, and a compound carries its elements' errors in proportion.", "The states at the Fermi level are averaged over about 0.1 eV.", "A label such as Sc1 counts that element's sites, in the structure's order.", "The formation energy is relative to hcp Sc (ferromagnetic in r²SCAN, unlike the real metal; the moments lower that metal by about 40 meV per Sc atom), hcp Zn and α-Ga.", "Our list of phases has no other structure of this formula, so none was compared."], "caution": "Some of these results are doubtful; see the notes after them.", "values": {"formation_energy_eV_per_atom": -0.592, "energy_above_hull_meV_per_atom": 58, "cohesive_energy_eV_per_atom": 3.7, "band_gap_eV": 0.0, "states_at_fermi_level_per_eV_per_atom": 0.39, "unenhanced_sommerfeld_coefficient_mJ_per_K2_per_mol_of_atoms": 0.93, "density_g_per_cm3": 5.31, "volume_Å3_per_atom": 18.34, "magnetic_order": "none", "dimensions_of_bonding": 3, "is_polar": false, "nearest_neighbours_Å": {"Zn–Ga": 2.47, "Ga–Ga": 2.57, "Sc–Ga": 2.76}, "neighbours": {"Sc1": "6 Ga (4 at 2.76 and 2 at 3.20 Å), 4 Zn at 2.86 Å and 4 Sc at 3.15 Å", "Sc2": "7 Ga at 2.84 to 3.18 Å, 3 Zn (1 at 2.91 and 2 at 3.42 Å) and 5 Sc at 3.15 to 3.51 Å", "Zn": "4 Ga (2 at 2.47 and 2 at 2.62 Å) and 8 Sc (2 at 2.86, 2 at 2.91 and 4 at 3.42 Å)", "Ga1": "4 Ga (2 at 2.57 and 2 at 2.77 Å) and 8 Sc at 3.18 Å [cuboctahedron]", "Ga2": "1 Ga at 2.57 Å, 2 Zn at 2.62 Å and 6 Sc (2 at 2.76 and 4 at 2.84 Å)", "Ga3": "2 Zn at 2.47 Å (118° apart), 1 Ga at 2.77 Å and 7 Sc (4 at 2.92, 2 at 3.08 and 1 at 3.20 Å)"}, "shortest_distances_of_other_pairs_Å": {"Zn–Zn": 3.86}, "lowest_mixture_of_other_formulas": [{"formula": "ScGa", "space_group": "Cmcm", "share_of_atoms": 0.5, "formation_energy_eV_per_atom": -0.683, "structure_is_from": "the Materials Project"}, {"formula": "ScZnGa", "space_group": "P6_3mc", "share_of_atoms": 0.5, "formation_energy_eV_per_atom": -0.617, "structure_is_from": "our own calculations"}], "energy_above_that_mixture_meV_per_atom": 58}, "structure": {"cell": {"a": 4.23, "b": 8.705, "c": 11.953}, "sites": [["Sc", "2a", 0, 0, 0], ["Sc", "8l", 0, 0.307, 0.1403], ["Zn", "4j", 0.5, 0, 0.1613], ["Ga", "2c", 0.5, 0.5, 0], ["Ga", "4h", 0, 0.2957, 0.5], ["Ga", "4i", 0, 0, 0.2679]], "relaxed_in": "r²SCAN", "before_relaxation": {"source": "a calculated one from the Alexandria database", "space_group": "C2/m", "cell": {"a": 14.355, "b": 4.32, "c": 9.037, "beta": 127.27}, "sites": [["Sc", "2a", 0, 0, 0], ["Sc", "4i", 0.1118, 0, 0.4245], ["Sc", "4i", 0.1701, 0, 0.8362], ["Zn", "4i", 0.3449, 0, 0.7602], ["Ga", "2d", 0, 0.5, 0.5], ["Ga", "4i", 0.262, 0, 0.2934], ["Ga", "4i", 0.4507, 0, 0.1556]]}}, "notes_on_the_results": {"notes": ["The crystal's relaxation moved far from the starting structure.", "The crystal's relaxation began in space group C2/m with 12 atoms in the primitive cell, and ended within 0.03 Å of the higher symmetry of space group Immm.", "No lower state came from starting with parallel or opposed spins."]}, "run_times": {"relaxation_and_ground_state": ["The learned potential PET-MAD, first guess at the structure, which DFT may not use (12 atoms): 12 s on 4 vCPUs (AMD EPYC).", "r²SCAN single point, 3 runs (12 atoms): from 10 s (135 k-points, light settings) to 22 s (48 k-points, spin-polarised) on 4 vCPUs (AMD EPYC), summing to 46 s.", "r²SCAN single point, 8 runs (spin-polarised, light settings): from 8 s to 22 s (both of those: 12 atoms, 135 k-points) on 16 vCPUs (AMD EPYC), summing to 2.0 min.", "r²SCAN relaxation, 3 runs (12 atoms): from 19 s (200 k-points, 5 steps) to 31 s (200 k-points, 10 steps) on 16 vCPUs (AMD EPYC), summing to 69 s.", "r²SCAN single point with band energies (12 atoms, 225 k-points, bands at 315 k-points): 18 s on 16 vCPUs (AMD EPYC).", "Together these used 59 vCPU-minutes."]}}